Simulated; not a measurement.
{"formula": "MnFe3", "space_group": "Imm2", "property": "Bader charges", "method": {"name": "r²SCAN, with Bader's analysis of the density", "program": "our DFT code", "known_error": "In our tests on over 100 crystals, our DFT code's and VASP's mean charges of an element differed by 0.01 e in the median, and by about 0.3 e at most, in perchlorates, where our DFT code's match a calculation with all the electrons."}, "notes": ["A Bader charge is not an oxidation state: in a salt it's usually smaller, and in an alloy it also counts how the atoms share the space.", "Our own script averages the atoms' charges, and gives any maximum of the density on a bond between two like atoms of a non-metal or metalloid to those atoms.", "Electrons between the atoms, as in an electride, count as an atom's unless the density has a maximum there.", "The remaining notes are on the crystal's structure and ground state.", "r²SCAN puts the magnetic metals Cr, Fe and Co too low in energy beside many of their compounds, so one that has been made can seem unstable, most of all where that element is among its competing phases.", "r²SCAN can give a metal moments that are too large, or that the real one lacks, and can choose the wrong order."], "caution": "The crystal's structure or ground state is in some doubt; see the notes after the results.", "structure": {"cell": {"a": 2.493, "b": 8.618, "c": 4.78}, "sites": [["Mn", "2a", 0, 0, 0], ["Fe", "2b", 0, 0.5, -0.0113], ["Fe", "4d", 0, 0.2489, 0.7126]], "relaxed_in": "r²SCAN", "starting_structure": "a calculated one from the Alexandria database"}, "values": {"mean_charges_e": {"Mn": 0.21, "Fe": -0.07}, "mean_basin_volumes_Å3": {"Mn": 12.4, "Fe": 13.0}}, "ground_state": {"method": "r²SCAN", "program": "our DFT code", "energy_above_hull_meV_per_atom": 157, "magnetic_order": "ferromagnetic"}, "notes_on_the_results": {"notes": ["The remaining notes are on the crystal's structure and ground state.", "Another structure of this formula, one from the Materials Project in space group P4/mmm, lies 78 meV per atom below the crystal."]}, "run_times": {"this_property": ["Our DFT code, r²SCAN single point with Bader charges (4 atoms, 4,096 k-points, spin-polarised): 42 s on 16 vCPUs (AMD EPYC)."]}}